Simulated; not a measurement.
{"formula": "ScZrGa6", "space_group": "P4/mmm", "property": "electric field gradients and quadrupole couplings", "method": {"name": "r²SCAN", "program": "dft", "known_error": "In our tests on 74 crystals, 83 quadrupole couplings of various elements lay typically 10% from the measured ones, and within 25% four times in five, though small ones can be far off."}, "notes": ["The gradients are for atoms at rest. Vzz is the tensor's principal value of largest size. A coupling is the size of eQVzz/h, for the isotope's tabulated quadrupole moment Q (Stone, IAEA, INDC(NDS)-0833, 2021). A site's number counts its element's sites in the structure's order."], "caution": "Some of these results are doubtful; see the notes after them.", "values": {"sites": {"Sc": {"Vzz_1e21_V_per_m2": -0.27, "asymmetry": 0.0, "isotope": "45Sc", "quadrupole_coupling_size_MHz": 1.43, "highest_NQR_line_MHz": 0.307}, "Zr": {"Vzz_1e21_V_per_m2": 0.37, "asymmetry": 0.0, "isotope": "91Zr", "quadrupole_coupling_size_MHz": 1.57, "highest_NQR_line_MHz": 0.472}, "Ga1": {"Vzz_1e21_V_per_m2": 7.22, "asymmetry": 0.37, "Vzz_axis": "along c", "isotope": "69Ga", "quadrupole_coupling_size_MHz": 29.9, "highest_NQR_line_MHz": 15.3}, "Ga2": {"Vzz_1e21_V_per_m2": 7.23, "asymmetry": 0.03, "Vzz_axis": "at right angles to c", "isotope": "69Ga", "quadrupole_coupling_size_MHz": 29.9, "highest_NQR_line_MHz": 14.9}}}, "structure": {"cell": {"a": 5.778, "c": 4.067}, "sites": [["Sc", "1a", 0, 0, 0], ["Zr", "1c", 0.5, 0.5, 0], ["Ga", "2f", 0, 0.5, 0], ["Ga", "4k", 0.2476, 0.2476, 0.5]], "relaxed_in": "r²SCAN", "starting_structure": "a calculated one from the Alexandria database"}, "ground_state": {"method": "r²SCAN", "program": "dft", "energy_above_hull_meV_per_atom": 11, "magnetic_order": "none"}, "notes_on_the_results": {"notes": ["By Löwdin's projections, Ga1's p orbital along the axis of Vzz holds 0.59 electrons, and the two across it 0.76 each on average; Ga2's p orbital along the axis of Vzz holds 0.59 electrons, and the two across it 0.76 each on average. These counts move charge from anions to cations, so they compare only between sites with like neighbours, and to about 0.03 electron. In our tests an imbalance of under 0.2 electron followed the gradient poorly.", "At Sc and Zr, a coarser mesh of k-points may change the gradient by up to a quarter, or by 0.04 × 10²¹ V/m² where it is small."]}, "run_times": {"this_property": ["r²SCAN single point with electric field gradients (8 atoms, 2,744 k-points): 12 s on 16 vCPUs (AMD EPYC).", "r²SCAN single point with electric field gradients (8 atoms, 1,408 k-points): 19 s on 4 vCPUs (AMD EPYC).", "r²SCAN single point (8 atoms, 648 k-points): 27 s on 4 vCPUs (AMD EPYC).", "Together these used 6.3 vCPU-minutes."]}}